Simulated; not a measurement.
{"formula": "MgAu2(SO4)4", "space_group": "Fdd2", "property": "relaxed structure and formation energy", "method": {"name": "r²SCAN", "program": "dft", "known_error": "On oxides and halides in our tests, it missed measured formation enthalpies by 0.07 eV per atom and volumes by 1% on average. Its competing phases and elements may have used any of our builds. Put on one zero, their energies agreed within 0.13 meV per atom in nine of ten, but about one magnetic run in fifty ended in another state."}, "notes": ["A learned potential took the relaxation's first steps, and DFT finished it. No distortion of lower symmetry was looked for, except any that an order of spins or orbitals brings, so the crystal may be unstable against one.", "The values with spin–orbit coupling rest on a further run, with no atom moved. All the others leave it out.", "The hull is built from a list of measured and predicted phases of these elements, in the same method. Most of those were relaxed by a learned potential and then loosely by DFT, which in a few left the potential's cell as it was.", "In our tests the cohesive energies of 22 transition metals missed by 0.4 eV per atom on average, and a compound carries its elements' errors in proportion.", "A label such as S1 counts that element's sites, in the structure's order.", "Our list of phases has no other structure of this formula, so none was compared.", "In our tests on compounds of Rh, Ir, Pd, Pt or Au with oxygen or a halogen, the gap in r²SCAN was typically 30 to 50% narrower than HSE06's, which may itself be too wide."], "structure": {"cell": {"a": 14.515, "b": 16.761, "c": 10.364}, "sites": [["Mg", "8a", 0, 0, 0.0002], ["Au", "16b", 0.0946, 0.1222, 0.5499], ["S", "16b", 0.0565, 0.1272, 0.2594], ["S", "16b", 0.1122, 0.3798, 0.0949], ["O", "16b", 0.0283, 0.3257, 0.0711], ["O", "16b", 0.0298, 0.3228, 0.7782], ["O", "16b", 0.0492, 0.074, 0.1505], ["O", "16b", 0.0626, 0.0756, 0.8713], ["O", "16b", 0.0665, 0.0732, 0.3767], ["O", "16b", 0.0939, 0.4414, 0.1867], ["O", "16b", 0.1215, 0.1741, 0.7176], ["O", "16b", 0.1191, 0.434, 0.5034]], "relaxed_in": "r²SCAN", "before_relaxation": {"source": "a calculated one from the Materials Project", "space_group": "Fdd2", "cell": {"a": 14.731, "b": 17.11, "c": 10.555}, "sites": [["Mg", "8a", 0, 0, 0], ["Au", "16b", 0.094, 0.1223, 0.5498], ["S", "16b", 0.0558, 0.1277, 0.2606], ["S", "16b", 0.1122, 0.3811, 0.0939], ["O", "16b", 0.0294, 0.3268, 0.0718], ["O", "16b", 0.0303, 0.3233, 0.7782], ["O", "16b", 0.0491, 0.0749, 0.1533], ["O", "16b", 0.0636, 0.0777, 0.8733], ["O", "16b", 0.0658, 0.0742, 0.3766], ["O", "16b", 0.0934, 0.4431, 0.1819], ["O", "16b", 0.121, 0.1738, 0.7172], ["O", "16b", 0.1213, 0.4346, 0.5055]]}}, "values": {"formation_energy_eV_per_atom": -1.28, "energy_above_hull_meV_per_atom": 0, "cohesive_energy_eV_per_atom": 4.14, "band_gap_eV": 2.29, "gap_is_direct": false, "least_direct_gap_eV": 2.31, "density_g_per_cm3": 4.23, "volume_Å3_per_atom": 13.7, "magnetic_order": "none", "formation_energy_with_spin_orbit_eV_per_atom": -1.287, "band_gap_with_spin_orbit_eV": 2.34, "least_direct_gap_with_spin_orbit_eV": 2.36, "dimensions_of_bonding": 3, "is_polar": true, "nearest_neighbours_Å": {"S–O": 1.43, "Au–O": 1.98, "Mg–O": 2.05}, "neighbours": {"Mg": "6 O (4 at 2.05 and 2 at 2.12 Å) [MgO₆ octahedron, angles 85 to 99°]", "Au": "4 O (1 at 1.98, 1 at 2.00 and 2 at 2.02 Å) [AuO₄ square, angles 84 to 96°]", "S1 and S2": "4 O at 1.43 to 1.54 Å", "O1, O2, O5 and O7": "1 S at 1.52 to 1.54 Å and 1 Au at 1.98 to 2.02 Å (S–O–Au 118 to 125°)", "O3, O4 and O8": "1 S at 1.44 to 1.45 Å and 1 Mg at 2.05 to 2.12 Å", "O6": "1 S at 1.43 Å"}, "lowest_mixture_of_other_formulas": [{"formula": "AuSO4", "space_group": "Pbca", "share_of_atoms": 0.522, "formation_energy_eV_per_atom": -0.924, "structure_is_from": "the Materials Project"}, {"formula": "MgS2O7", "space_group": "P-1", "share_of_atoms": 0.435, "formation_energy_eV_per_atom": -1.793, "structure_is_from": "the Materials Project"}, {"formula": "O2", "space_group": "C2/m", "share_of_atoms": 0.043, "formation_energy_eV_per_atom": -0.028, "structure_is_from": "the Materials Project"}], "energy_above_that_mixture_meV_per_atom": -17}, "notes_on_the_results": {"notes": ["Through its 6 O, Mg shares corners with 6 S. Through its 4 O, Au shares corners with 4 S. Through its 4 O, S1 shares corners with 2 Mg and 2 Au. Through its 4 O, S2 shares corners with 1 Mg and 2 Au.", "The formation energy is relative to hcp Mg, fcc Au, orthorhombic S₈ and O₂ molecules.", "The relaxed crystal is itself among the listed phases, one from the Materials Project, and the Materials Project or the COD lists a sample in its space group.", "No moments survive from a start with parallel spins.", "The band gap is indirect, from Γ to a point near k = (0, 0, 0.57). The least direct gap lies at Γ. Here k is in the reciprocal axes of the conventional cell."]}, "run_times": {"relaxation_and_ground_state": ["The learned potential PET-MAD, first guess at the structure, which DFT may not use (46 atoms): 16 s on 4 vCPUs (Intel Xeon).", "r²SCAN single point, 2 runs (46 atoms): 21 s (16 k-points, spin-polarised) and 32 s (75 k-points) on 16 vCPUs (AMD EPYC).", "r²SCAN single point (46 atoms, 16 k-points): 32 s on 4 vCPUs (AMD EPYC).", "r²SCAN relaxation (46 atoms, 16 k-points, 6 steps): 23 s on 16 vCPUs (AMD EPYC).", "r²SCAN single point with band energies, 2 runs (46 atoms, 16 k-points): 19 s (bands at 12 k-points) and 46 s (bands at 49 k-points) on 16 vCPUs (AMD EPYC).", "r²SCAN+SOC single point with band energies (46 atoms, 16 k-points, bands at 11 k-points): 73 s on 16 vCPUs (AMD EPYC).", "Together these used 60 vCPU-minutes."]}}